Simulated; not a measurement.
{"material": "amorphous SiO₂/largely crystalline HfO₂ with an oxide layer of 50% Ba and 50% Nb", "family": "dipole layers between amorphous silica and largely crystalline hafnia", "design": {"dopant": "Ba", "codopant": "Nb", "share": 50}, "added_cations_1e14_per_cm2": {"Ba": 3.63, "Nb": 3.63}, "method": "Learned potentials made this structure. NEP89 quenched the two films, and PET-MAD relaxed them, and then, with every mass set to 25 u, melted the middle of the stack at 5000 K, held it at 3200 K for 4.5 ps, cooled it to 1400 K in 9 ps and then to 100 K, and relaxed it. r²SCAN at 500 eV (PAW, Γ point, dipole correction) then relaxed it for up to 12 steps, towards 0.12 eV/Å. Atoms tagged 0 stayed where the potentials put them, and those tagged 2 moved as one body. The undoped stacks' and crystalline oxides' values were calculated beforehand in the DFT code, with the same PAW files. A threshold shift is the vacuum step of a blank, which is the same stack with a layer of HfO₂, less this stack's.", "check_against_measurements": "This method missed its check: for six elements, differences between mean shifts were 0.32 V off, where 0.25 was allowed and predicting no change gives 0.44. That supports a large change's direction, and not its size. The other quantities are unchecked. No measured shift was compared for Ba. No measured shift was compared for Nb.", "limits": "There is no silicon channel, gate metal or fixed charge, and the layer was put at the interface by hand. The potentials have no explicit long-range electrostatics. PET-MAD's energies favour large dipoles more than r²SCAN's do, so it probably exaggerates differences between layers. The slab's free faces can set its gap. The melt's height is fixed by an assumed volume for each oxide, which the added thickness mostly repeats.", "note": "This is one small glass. Its step scatters from glass to glass by 0.6 to 1.2 V, depending on the layer, so only the mean of many is a prediction. A state's shares are as the DFT code divides it among the atoms, and another division would give other shares.", "zero_of_the_shifts": "The blank only adds HfO₂ to HfO₂, which should shift nothing, yet its vacuum step lies 0.26 ± 0.05 V from that of the stack with no layer, for an unknown cause. So the zero of these shifts is unsure by about that much, and those from the blank were mostly more negative than the measured ones.", "threshold_shift_of_all_cells_V": {"mean": -0.804, "standard_error": 0.074, "cells": 128, "mean_from_the_stack_with_no_layer": -0.539}, "r2SCAN": {"vacuum_step_hafnia_less_silica_eV": -0.596, "slab_gap_eV": 3.489, "highest_filled_state_shares": {"O": 0.95, "Si": 0.0, "Hf": 0.05, "Ba": 0.0, "Nb": 0.0}, "lowest_empty_state_shares": {"O": 0.32, "Si": 0.0, "Hf": 0.03, "Ba": 0.01, "Nb": 0.64}, "threshold_shift_V": -1.228, "largest_force_left_eV_per_angstrom": 0.463, "dopants": {"Ba": {"effective_coordination_number": 5.76, "oxygen_bond_angstrom": 2.723, "share_of_its_oxygens_on_Si": 0.14, "share_of_its_oxygens_on_Hf": 0.64}, "Nb": {"effective_coordination_number": 4.63, "oxygen_bond_angstrom": 1.922, "share_of_its_oxygens_on_Si": 0.18, "share_of_its_oxygens_on_Hf": 0.53}}, "Si_O_Si_bridges": 46, "oxygens_on_one_Si": 4, "O_O_bonds": 0}, "structure_from_the_learned_potentials": {"cell_angstrom": [10.5, 10.5, 30.0], "elements": "O Si O O O O O O Si Si O O O Si O O O Si O O Si O O O Si Si O Si Si Si Si O O O O O O Si Si O Si O Si O O O O O Si Si O O O Si O O O Si O O Si O Si O O Si Si O O O O O Hf O O O Hf O O O O O O O O O Hf O Hf O O O O O O O Hf O O O O O Hf O Hf O O O Hf O Hf Hf Hf O O O Hf O Hf Hf O O O Hf Hf O Hf O Hf O O Hf O O O Hf O Hf Hf Hf O Hf O O O Ba O O Nb O Nb Ba Ba Ba O Nb Nb O O O O O O O O O", "tags": "1100001100011111010100011011000110001000100101011100010010010101011010002121112222112222121221221112211112122222121211112112212221221111121221111111111111111111111111", "positions_angstrom": [[8.808, 0.067, 14.813], [0.703, 1.224, 9.38], [7.84, 9.416, 5.802], [8.157, 5.403, 7.592], [1.144, 0.239, 6.049], [3.814, 4.537, 5.79], [5.97, 8.913, 10.545], [6.761, 0.853, 9.826], [5.002, 1.686, 6.325], [2.759, 5.348, 6.752], [5.724, 2.92, 5.579], [5.053, 1.888, 12.914], [4.228, 0.174, 9.725], [4.577, 0.366, 13.335], [7.293, 5.301, 11.757], [5.548, 7.159, 12.369], [7.448, 3.324, 9.1], [8.892, 5.281, 11.441], [1.737, 1.59, 8.171], [3.441, 10.407, 12.19], [8.158, 5.497, 5.964], [0.932, 2.723, 5.851], [3.029, 6.828, 6.171], [9.174, 5.188, 9.855], [9.476, 8.235, 11.928], [9.995, 9.21, 8.855], [9.886, 8.584, 10.334], [10.178, 2.533, 11.866], [6.322, 9.556, 6.368], [4.019, 7.942, 6.787], [8.679, 4.283, 8.642], [5.235, 5.791, 10.151], [9.62, 6.606, 11.976], [1.177, 5.092, 6.651], [6.14, 9.698, 7.986], [0.122, 8.522, 5.806], [3.193, 2.332, 11.207], [4.744, 5.787, 8.649], [5.435, 4.437, 6.033], [9.903, 0.354, 8.904], [5.736, 5.674, 11.691], [5.652, 0.36, 5.708], [0.051, 3.935, 6.429], [4.765, 4.5, 12.34], [9.838, 3.474, 7.824], [5.424, 2.99, 10.391], [8.956, 8.503, 7.842], [1.679, 0.283, 10.353], [3.16, 0.755, 10.816], [6.263, 2.275, 9.225], [4.578, 7.365, 8.223], [5.369, 8.294, 5.955], [9.338, 4.465, 5.475], [6.331, 8.605, 12.106], [8.583, 6.984, 5.564], [2.973, 9.179, 6.696], [0.233, 2.432, 10.329], [1.333, 9.26, 6.653], [5.412, 1.902, 7.87], [0.613, 2.325, 13.164], [9.041, 8.372, 6.22], [6.167, 1.002, 15.755], [1.845, 1.586, 6.552], [7.926, 8.555, 12.25], [5.596, 4.886, 7.596], [4.612, 2.961, 11.773], [5.772, 10.116, 9.495], [3.397, 1.702, 6.142], [0.163, 8.808, 12.797], [3.217, 5.222, 8.335], [0.969, 8.95, 8.21], [6.674, 5.241, 5.335], [6.529, 7.705, 24.239], [1.402, 8.125, 18.673], [10.485, 5.966, 24.612], [9.432, 2.474, 21.008], [8.146, 2.463, 19.399], [4.314, 0.624, 18.94], [2.427, 9.463, 24.66], [5.232, 9.454, 24.609], [2.746, 4.207, 22.836], [0.026, 4.218, 22.649], [4.119, 9.415, 20.965], [6.631, 9.216, 20.422], [2.428, 5.957, 24.653], [8.002, 0.708, 22.848], [6.528, 0.706, 24.236], [7.674, 9.459, 24.665], [0.376, 4.252, 20.596], [0.033, 0.71, 22.652], [5.78, 9.798, 13.051], [10.478, 2.47, 24.603], [2.752, 0.708, 22.844], [1.361, 5.925, 20.279], [5.283, 7.7, 22.65], [8.004, 7.712, 22.854], [2.869, 9.408, 19.234], [4.406, 7.782, 18.741], [1.417, 3.443, 18.21], [5.275, 4.204, 22.643], [2.422, 2.462, 24.654], [1.507, 2.542, 20.645], [5.593, 0.689, 20.526], [5.754, 9.588, 17.246], [3.012, 2.374, 19.112], [0.034, 7.724, 22.66], [3.06, 9.677, 17.062], [7.998, 4.214, 22.842], [3.866, 5.957, 23.126], [7.669, 2.459, 24.654], [9.116, 5.962, 23.138], [1.278, 4.211, 24.232], [5.641, 7.486, 16.975], [5.281, 0.701, 22.648], [9.428, 9.548, 21.008], [5.231, 5.95, 24.604], [5.281, 7.609, 20.577], [3.783, 2.145, 17.02], [0.32, 7.684, 20.443], [8.286, 9.621, 19.32], [5.227, 2.458, 24.601], [9.611, 0.733, 19.046], [6.613, 2.472, 20.84], [1.284, 7.712, 24.242], [1.279, 0.711, 24.237], [4.184, 5.936, 21.051], [3.868, 9.458, 23.131], [7.674, 5.955, 24.663], [9.112, 2.463, 23.129], [6.956, 4.129, 19.02], [10.484, 9.47, 24.623], [3.862, 2.458, 23.124], [4.128, 2.356, 20.929], [9.19, 7.706, 19.17], [6.654, 6.125, 20.508], [8.185, 5.868, 19.263], [1.463, 9.421, 20.814], [6.524, 4.207, 24.231], [0.433, 0.726, 20.567], [9.12, 9.463, 23.143], [2.752, 7.71, 22.847], [5.424, 4.223, 20.475], [1.766, 0.625, 18.937], [9.396, 5.912, 21.039], [3.885, 0.198, 14.746], [2.468, 5.881, 17.74], [0.191, 1.982, 15.808], [8.993, 1.511, 12.29], [10.319, 3.398, 17.111], [7.056, 0.788, 19.072], [4.4, 0.438, 16.68], [2.07, 8.17, 11.56], [0.478, 9.992, 16.71], [6.173, 3.798, 16.418], [6.667, 8.299, 15.278], [9.434, 1.802, 14.256], [7.284, 9.929, 15.863], [10.442, 4.97, 16.345], [8.524, 2.734, 17.374], [8.264, 3.052, 14.625], [4.6, 6.075, 16.248], [9.61, 4.036, 12.074], [9.573, 4.292, 19.028], [4.156, 4.056, 18.949], [8.442, 9.491, 17.253], [7.159, 6.521, 17.663]]}, "structure_after_r2SCAN": {"cell_angstrom": [10.5, 10.5, 30.0], "elements": "O Si O O O O O O Si Si O O O Si O O O Si O O Si O O O Si Si O Si Si Si Si O O O O O O Si Si O Si O Si O O O O O Si Si O O O Si O O O Si O O Si O Si O O Si Si O O O O O Hf O O O Hf O O O O O O O O O Hf O Hf O O O O O O O Hf O O O O O Hf O Hf O O O Hf O Hf Hf Hf O O O Hf O Hf Hf O O O Hf Hf O Hf O Hf O O Hf O O O Hf O Hf Hf Hf O Hf O O O Ba O O Nb O Nb Ba Ba Ba O Nb Nb O O O O O O O O O", "tags": "1100001100011111010100011011000110001000100101011100010010010101011010002121112222112222121221221112211112122222121211112112212221221111121221111111111111111111111111", "positions_angstrom": [[8.594, -0.364, 14.736], [0.722, 1.188, 9.392], [7.84, 9.416, 5.802], [8.157, 5.403, 7.592], [1.144, 0.239, 6.049], [3.814, 4.537, 5.79], [6.128, 8.87, 10.543], [6.831, 0.814, 9.783], [5.002, 1.686, 6.325], [2.759, 5.348, 6.752], [5.724, 2.92, 5.579], [5.009, 1.768, 13.02], [4.29, 0.108, 9.709], [4.638, 0.191, 13.3], [7.334, 5.245, 11.759], [5.576, 7.08, 12.331], [7.448, 3.324, 9.1], [8.94, 5.212, 11.459], [1.737, 1.59, 8.171], [3.549, 10.195, 12.128], [8.158, 5.497, 5.964], [0.932, 2.723, 5.851], [3.029, 6.828, 6.171], [9.21, 5.14, 9.866], [9.604, 8.141, 11.922], [9.995, 9.21, 8.855], [9.804, 8.591, 10.333], [10.104, 2.408, 11.854], [6.322, 9.556, 6.368], [4.019, 7.942, 6.787], [8.679, 4.283, 8.642], [5.273, 5.702, 10.134], [9.716, 6.508, 11.975], [1.177, 5.092, 6.651], [6.14, 9.698, 7.986], [0.122, 8.522, 5.806], [3.231, 2.163, 11.251], [4.744, 5.787, 8.649], [5.435, 4.437, 6.033], [9.903, 0.354, 8.904], [5.774, 5.581, 11.667], [5.652, 0.36, 5.708], [0.051, 3.935, 6.429], [4.821, 4.388, 12.328], [9.838, 3.474, 7.824], [5.471, 2.854, 10.453], [8.956, 8.503, 7.842], [1.691, 0.252, 10.326], [3.179, 0.582, 10.804], [6.293, 2.231, 9.222], [4.578, 7.365, 8.223], [5.369, 8.294, 5.955], [9.338, 4.465, 5.475], [6.442, 8.488, 12.093], [8.583, 6.984, 5.564], [2.973, 9.179, 6.696], [0.225, 2.391, 10.34], [1.333, 9.26, 6.653], [5.412, 1.902, 7.87], [0.486, 2.055, 13.165], [9.041, 8.372, 6.22], [5.937, 0.524, 15.694], [1.845, 1.586, 6.552], [8.018, 8.379, 12.323], [5.596, 4.886, 7.596], [4.623, 2.829, 11.805], [5.831, 10.067, 9.512], [3.397, 1.702, 6.142], [0.222, 8.709, 12.901], [3.217, 5.222, 8.335], [0.969, 8.95, 8.21], [6.674, 5.241, 5.335], [6.399, 7.053, 24.12], [1.21, 7.507, 18.535], [10.355, 5.314, 24.493], [9.288, 1.827, 20.873], [7.972, 1.826, 19.296], [4.131, -0.005, 18.793], [2.297, 8.811, 24.54], [5.102, 8.802, 24.489], [2.615, 3.555, 22.716], [-0.104, 3.566, 22.53], [3.946, 8.782, 20.825], [6.458, 8.558, 20.284], [2.298, 5.305, 24.534], [7.871, 0.056, 22.729], [6.397, 0.054, 24.116], [7.543, 8.807, 24.546], [0.212, 3.611, 20.472], [-0.098, 0.058, 22.533], [5.914, 9.69, 13.071], [10.347, 1.818, 24.484], [2.621, 0.056, 22.725], [1.179, 5.3, 20.159], [5.152, 7.048, 22.531], [7.874, 7.06, 22.735], [2.682, 8.77, 19.105], [4.215, 7.187, 18.612], [1.209, 2.846, 18.168], [5.145, 3.552, 22.523], [2.291, 1.81, 24.535], [1.354, 1.9, 20.554], [5.417, 0.047, 20.407], [5.582, 9.054, 17.16], [2.828, 1.762, 19.023], [-0.096, 7.072, 22.54], [2.87, 9.06, 16.794], [7.868, 3.562, 22.723], [3.736, 5.305, 23.006], [7.538, 1.807, 24.535], [8.986, 5.31, 23.019], [1.148, 3.559, 24.113], [5.438, 6.972, 16.847], [5.151, 0.049, 22.528], [9.269, 8.89, 20.878], [5.1, 5.298, 24.485], [5.096, 6.969, 20.468], [3.542, 1.563, 16.924], [0.127, 7.052, 20.32], [8.102, 8.972, 19.212], [5.096, 1.806, 24.482], [9.45, 0.073, 18.926], [6.457, 1.831, 20.724], [1.153, 7.06, 24.123], [1.148, 0.059, 24.118], [4.023, 5.291, 20.917], [3.737, 8.806, 23.012], [7.543, 5.303, 24.544], [8.981, 1.811, 23.01], [6.779, 3.491, 18.901], [10.353, 8.818, 24.504], [3.732, 1.806, 23.005], [3.978, 1.698, 20.795], [8.991, 7.074, 19.019], [6.483, 5.497, 20.383], [7.998, 5.243, 19.135], [1.309, 8.777, 20.682], [6.393, 3.555, 24.111], [0.276, 0.088, 20.463], [8.99, 8.811, 23.024], [2.622, 7.058, 22.728], [5.267, 3.591, 20.361], [1.603, -0.001, 18.814], [9.227, 5.284, 20.899], [3.799, -0.295, 14.587], [2.313, 5.256, 17.686], [0.067, 1.481, 15.701], [8.893, 1.362, 12.147], [10.135, 2.855, 17.02], [6.889, 0.152, 18.972], [4.217, -0.112, 16.623], [2.492, 8.079, 13.417], [0.186, 9.554, 16.696], [6.053, 3.29, 16.312], [6.426, 7.818, 15.13], [9.306, 1.356, 14.137], [7.08, 9.425, 15.735], [10.284, 4.453, 16.307], [8.37, 2.105, 17.266], [8.168, 2.604, 14.584], [4.294, 5.726, 15.976], [9.583, 3.925, 12.085], [9.373, 3.666, 18.925], [3.987, 3.433, 18.839], [8.202, 8.893, 17.116], [6.886, 5.875, 17.521]]}, "run_times": ["melt and quench of 2 cells with the learned potential PET-MAD, 64 runs (166 atoms): 2,887 to 5,037 s each on 4 vCPUs (AMD EPYC, Intel Xeon).", "r²SCAN relaxation, 128 runs (166 atoms): 111 to 1,310 s each on 16 vCPUs (AMD EPYC, Intel Xeon).", "HSE06 single point, 4 runs (166 atoms): 377 to 458 s each on 16 vCPUs (AMD EPYC)."]}